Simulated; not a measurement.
{"formula": "La3Os2O10", "space_group": "C2/m", "property": "band gap and magnetic moments under pressure", "method": {"name": "r²SCAN, from cells of slightly less and more volume with the shape and atoms relaxed, at 0 K", "program": "dft", "known_error": "In our tests of r²SCAN on nine mostly stiff crystals without moments, the gap's dE/d ln V was on average 1.0 eV from the measured one and its dE/dP 7 meV per GPa, though a soft crystal's error per GPa can be many times that, and those tests say nothing of a magnet's slopes."}, "notes": ["The slopes leave out spin–orbit coupling, which can change them.", "The remaining notes are on the crystal's structure and ground state.", "The magnetic orders were compared without spin–orbit coupling, which is strong on Os, and can change which is lowest.", "r²SCAN can choose the wrong magnetic order, or give one to a crystal that really has none."], "caution": "Some of these results are doubtful; see the notes after them.", "values": {"gap_slope_with_pressure_meV_per_GPa": -5.2, "gap_slope_with_log_volume_eV": 0.65, "least_direct_gap_slope_with_log_volume_eV": 0.21, "log_moment_slope_with_log_volume": 3.24, "hydrostatic_bulk_modulus_GPa": 126}, "structure": {"cell": {"a": 7.908, "b": 7.972, "c": 6.967, "beta": 115.77}, "sites": [["La", "2a", 0, 0, 0], ["La", "4h", 0, 0.2576, 0.5], ["Os", "4i", 0.3674, 0, 0.8232], ["O", "4i", 0.0974, 0, 0.7174], ["O", "4i", 0.3255, 0, 0.5258], ["O", "4i", 0.3587, 0, 0.1033], ["O", "8j", 0.1383, 0.263, 0.2113]], "relaxed_in": "r²SCAN", "starting_structure": "a measured one from the Crystallography Open Database"}, "ground_state": {"method": "r²SCAN", "program": "dft", "energy_above_hull_meV_per_atom": 0, "band_gap_eV": 0.3, "band_gap_with_spin_orbit_eV": 0.25, "magnetic_order": "antiferromagnetic"}, "notes_on_the_results": {"notes": ["With 1% less and more volume (steps of 0.01 in ln V), and the shape and atoms relaxed, in the same magnetic order, the pressure changes by +1.29 and −1.23 GPa, which is a bulk modulus of 126 GPa. Each 1% of volume changes a by 0.26%, b by 0.09% and c by 0.57%, and the angles too.", "The r²SCAN gap changes by −6 meV when squeezed and by +7 meV when stretched, so dE/d ln V is 0.65 eV and dE/dP is −5.2 meV per GPa.", "The least direct gap changes by −1 meV when squeezed and by +3 meV when stretched, so its dE/d ln V is 0.21 eV and its dE/dP is −1.7 meV per GPa. The two sides differ, so that slope is rough.", "The integral of the spin density's size, which is 0.15 μB per atom, changes by −3.27% when squeezed and by +3.20% when stretched, so d ln m/d ln V is 3.24.", "A slope of under 1 eV in the volume is within the method's error, so even its sign is unsure.", "The remaining notes are on the crystal's structure and ground state.", "In its magnetic order, a distortion shifts atoms by up to 0.03 Å, which is averaged out in the structure that is given.", "Without a U, the gap in r²SCAN of a compound with moments on an open d shell can be several times too narrow."]}, "run_times": {"this_property": ["r²SCAN relaxation in a fixed cell, 9 runs (30 atoms, 120 k-points, spin-polarised): from 85 s (1 step) to 5.0 min (8 steps) on 16 vCPUs (AMD EPYC), summing to 33 min.", "r²SCAN single point with band energies, 3 runs (30 atoms, 120 k-points, bands at 190 k-points, spin-polarised): 3.0 to 3.9 min each on 16 vCPUs (AMD EPYC), summing to 10 min.", "Together these used 12 vCPU-hours."]}}